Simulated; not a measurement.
{"formula": "NdVGe3", "space_group": "P6_3/mmc", "property": "magnetic ordering temperature, exchange couplings and magnons", "method": {"name": "r²SCAN linear response, with a classical Monte Carlo", "program": "Our DFT code and UppASD 6.0.2"}, "notes": ["The spins are turned slightly, with all the electrons free to relax, and the energy is mapped on E = −Σ J e·e over pairs of unit vectors, so a positive J favours parallel spins.", "The Curie–Weiss temperature is much rougher than an ordering temperature, and can have the wrong sign where couplings compete.", "A coupling's neighbours are the number of such pairs that an atom of its first site has, on average.", "The remaining notes are on the crystal's structure and ground state.", "Nd is calculated as trivalent, with its 4f electrons held in the core, so their moment and levels are left out. Its PAW file is pslibrary's, regenerated with an added f projector that was set by agreement with VASP.", "r²SCAN can give a metal moments that are too large, or that the real one lacks, and can choose the wrong order."], "caution": "Some of these results are doubtful; see the notes after them.", "values": {"neel_temperature_without_4f_moments_K": 690, "mean_field_temperature_without_4f_moments_K": 1050, "curie_weiss_temperature_without_4f_moments_K": -339, "model_keeps_the_order": true, "magnon_bandwidth_meV": 429, "fastest_magnon_speed_km_per_s": 130, "slowest_magnon_speed_km_per_s": 110, "mean_spins_with_what_they_induce_μB": {"V": 1.5}, "chief_couplings": [{"pair": "V–V", "distance_Å": 2.87, "neighbours": 2, "spins": "opposed", "J_meV": -88.9}, {"pair": "V–V", "distance_Å": 5.75, "neighbours": 2, "spins": "parallel", "J_meV": 4.1}, {"pair": "V–V", "distance_Å": 6.22, "neighbours": 6, "spins": "parallel", "J_meV": 12.9}, {"pair": "V–V", "distance_Å": 6.85, "neighbours": 12, "spins": "opposed", "J_meV": -0.9}]}, "structure": {"cell": {"a": 6.216, "c": 5.746}, "sites": [["Nd", "2c", "1/3", "2/3", 0.25], ["V", "2a", 0, 0, 0], ["Ge", "6h", 0.8029, 0.6058, 0.25]], "relaxed_in": "r²SCAN", "starting_structure": "a calculated one from the Materials Project"}, "ground_state": {"method": "r²SCAN", "program": "our DFT code", "energy_above_hull_meV_per_atom": 0, "magnetic_order_without_4f_moments": "antiferromagnetic"}, "notes_on_the_results": {"notes": ["In this calculation it is a metal. The 4f spins of Nd are left out, since those electrons are held in the core. So these results are for the other spins alone. In the real crystal the 4f spins couple to those, which can change the order, its temperature and its magnons, most where the other spins' own couplings are weak.", "All of one atom's couplings add up to: V +273 meV. In such a sum each counts as positive where it favours this order. The model fades them out between 12 and 24 Å, and each sum is of the faded ones, though the chief couplings are given whole. In the model, parallel spins lie 180 meV per spin above this order, with the structure held.", "In the model this order is stable against every small turn, so no spiral, canting or other order lies lower.", "The magnons are from linear spin-wave theory without anisotropy. The higher magnons would be broadened by the electrons' spin flips.", "The response is on a k-mesh of 576 points, with a smearing of 0.1 eV.", "A metal's distant couplings converge slowly. In our test on 142 metals of up to 16 atoms, by the force theorem, a k-mesh 1.5 times as fine, with the couplings faded out by 36 Å, changed the mean-field temperature by a median 1%. It changed those stiffnesses and magnon speeds that we would give as values by a median 3%, and one in ten by over 14%, and it reversed the order's stability against small turns in 9 of the metals."]}, "run_times": {"this_property": ["Our DFT code, r²SCAN single point (10 atoms, 5×5×5 k-mesh, spin-polarised, light settings): 14 s on 4 vCPUs (AMD EPYC).", "Our DFT code, r²SCAN single point with exchange couplings (10 atoms, 576 k-points, spin-polarised): 8.4 min on 4 vCPUs (Intel Xeon).", "UppASD, classical Heisenberg Monte Carlo temperature scan with the model's ground state and spin waves (2 spins and 622 couplings per cell, supercells of some thousands of spins): 7.6 min on 2 vCPUs (AMD EPYC).", "Together these used 50 vCPU-minutes."]}}